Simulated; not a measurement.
{"formula": "Tl2Cu2SnS4", "space_group": "Ibam", "property": "relaxed structure and ground state", "method": {"name": "B3LYP", "program": "dft", "in_general": "The crystal is relaxed with density functional theory in a plane-wave PAW code, using B3LYP, a hybrid functional that was fitted to molecules, with a fifth of exact exchange, with spin. DFT starts from a learned potential's guess (PET-MAD or PET-OMat) where that lies near the starting structure, and from the starting structure too where the guess goes far. A few collinear magnetic orders are tried wherever a moment survives, and the relaxation keeps the starting symmetry unless such an order lowers it. All this is at 0 K, for perfectly ordered crystals, without zero-point energy, spin–orbit coupling, a Hubbard U or long-range dispersion forces. Here r²SCAN relaxes each crystal first and searches its magnetic orders. B3LYP then relaxes it again on a coarser k-mesh, and its energy is corrected to the usual mesh by the change that r²SCAN shows between the two. In HSE06, where we tested it, that leaves an error of about 2 meV per atom in an insulator, and up to 20 in a metal. Where both functionals give a crystal no moments and a gap of over 0.15 eV, and r²SCAN shows that the coarser mesh displaces its structure, that is corrected in the same way.", "caveats": ["Spin–orbit coupling, which is left out, may narrow this gap. In our tests on 202 insulators with thallium, pooled over methods from PBE and r²SCAN to hybrids and G₀W₀, it took 0.15 eV off the gap in the median, and up to 1.0."]}, "structure": {"cell": {"a": 5.597, "b": 11.688, "c": 13.954}, "sites": [["Tl", "8j", 0.2323, 0.3823, 0], ["Cu", "8g", 0, 0.2918, 0.25], ["Sn", "4a", 0, 0, 0.25], ["S", "16k", 0.2235, 0.1286, 0.1467]], "relaxed_in": "B3LYP", "starting_structure": "a measured one from the Crystallography Open Database", "before_relaxation": {"space_group": "Ibam", "cell": {"a": 5.379, "b": 11.268, "c": 13.413}, "sites": [["Tl", "8j", 0.2345, 0.3784, 0], ["Cu", "8g", 0, 0.2809, 0.25], ["Sn", "4a", 0, 0, 0.25], ["S", "16k", 0.2309, 0.1283, 0.1415]]}}, "values": {"volume_Å3_per_atom": 25.36, "density_g_per_cm3": 5.7, "formation_energy_eV_per_atom": -0.434, "band_gap_eV": 2.0, "least_direct_gap_eV": 2.16, "magnetic_order": "none"}, "measured": ["Measured at 175 K: a = 5.379 Å, b = 11.268 Å and c = 13.413 Å (McGuire et al., Chemistry of Materials, 2005; COD 4000522). The relaxed volume is 12.3% larger. In the measured cell, the relaxed fractional coordinates put every atom within 0.13 Å of its measured place."], "notes_on_the_results": {"notes": ["Relaxed Tl₂Cu₂SnS₄: space group Ibam, 18 atoms in the primitive cell, 25.36 Å³ per atom, 5.70 g/cm³", "Neighbours: Tl has 8 S at 3.43 to 3.60 Å and 1 Tl at 3.79 Å [TlS₈ cube]. Cu has 4 S (2 at 2.31 and 2 at 2.70 Å, the nearest two 132° apart) and 2 Cu at 2.96 Å [CuS₄ tetrahedron, uneven bonds, angles 90 to 132°]. Sn has 4 S at 2.43 Å [SnS₄ tetrahedron, angles 104 to 118°]. S has 2 Cu at 2.31 and 2.70 Å, 1 Sn at 2.43 Å and 4 Tl at 3.43 to 3.60 Å. The shortest Cu–Sn distance is 3.41 Å and Tl–Cu 3.87 Å.", "Formation energy: −0.434 eV per atom, from hcp Tl (space group P6_3/mmc), fcc Cu (space group Fm-3m), grey Sn (space group Fd-3m) and orthorhombic S₈ (space group Fddd).", "Magnetism: no moments. No lower state with moments came from a search in r²SCAN, or from a start with high spins in B3LYP.", "r²SCAN had relaxed the crystal to 23.01 Å³ per atom.", "Band gap (B3LYP): 2.00 eV, indirect, from a point near k = (0.36, 0.1, 0) to Γ. The least direct gap is 2.16 eV, at Γ. Spin–orbit coupling, which is left out, may narrow this gap. In our tests on 202 insulators with thallium, pooled over methods from PBE and r²SCAN to hybrids and G₀W₀, it took 0.15 eV off the gap in the median, and up to 1.0. On this structure r²SCAN's gap is 0.90 eV, and its least direct gap is 1.01 eV. Here k is in the reciprocal axes of the conventional cell."]}, "run_times": {"this_calculation": ["r²SCAN single point, 4 runs (18 atoms): from 15 s (24 k-points, spin-polarised) to 33 s (192 k-points) on 4 vCPUs (Intel Xeon), summing to 94 s.", "r²SCAN relaxation, 2 runs (18 atoms): 22 s (135 k-points, 2 steps) and 2.5 min (72 k-points, 8 steps) on 4 vCPUs.", "B3LYP single point, 3 runs (18 atoms): from 31 s (45 k-points) to 1.8 min (24 k-points, spin-polarised) on 16 vCPUs, summing to 3.3 min.", "B3LYP single point, 2 runs (18 atoms, 24 k-points): 67 s and 2.6 min (spin-polarised) on 16 vCPUs (AMD EPYC).", "PBEsol+U single point (18 atoms, 16 k-points, spin-polarised): 21 s on 4 vCPUs (Intel Xeon Platinum 8375C).", "B3LYP relaxation (18 atoms, 24 k-points, 9 steps): 1.9 min on 16 vCPUs (AMD EPYC).", "r²SCAN single point with band energies, 2 runs (18 atoms, 72 k-points): 8 s (bands at 21 k-points) and 10 s (bands at 72 k-points) on 16 vCPUs (AMD EPYC).", "r²SCAN single point with band energies (18 atoms, 72 k-points, bands at 10 k-points): 29 s on 4 vCPUs (Intel Xeon).", "B3LYP single point with band energies (18 atoms, 45 k-points, bands at 4 k-points): 51 s on 16 vCPUs (AMD EPYC).", "Together these used 3.0 vCPU-hours."]}}